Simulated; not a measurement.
{"material": "P4mm BaTiO₃(100), distorted by relaxation, on Fm-3m Al(100)", "what": "A dielectric film's permittivity, and the inverse capacitance of its ideal interface, calculated in r²SCAN+rVV10", "check_against_measurements": "The interface capacitance from this method failed its check against measurements, so it is only an ideal, abrupt interface's and shouldn't be taken for a real device's. On six measured capacitors it did worse than guessing, being about 60 m²/F too low for two of amorphous Al₂O₃, for which sapphire stood in, and from 7 too low to 9 too high for the others. The permittivities were far better than guessing, but also missed the bars that were set beforehand: the static one through a few crystals with soft modes, and the electronic one narrowly.", "cell": {"method": "Both lattices are from r²SCAN+rVV10 in VASP, and the electrode is strained to fit the film. This is the pair's smallest fit, whose faces needn't be those that would grow. The learned potential PET-MAD, with D3's dispersion, relaxed 32 placings and chose the endings and how the two lie. r²SCAN+rVV10 in our DFT code then relaxed the stack to 0.01 eV/Å, within any symmetry that it nearly had, and with the electrode's last 3 Å held where that potential left it. The DFT runs have no spin. It wasn't searched for unstable modes, and nothing tests whether the two would react.", "film": {"bulk_lattice_lengths_A": [3.976, 3.976, 4.038], "atoms": 30, "thickness_between_outer_atoms_A": 22.1, "plane_at_the_interface_before_relaxing": "1 Ti and 2 O"}, "electrode": {"bulk_lattice_lengths_A": [3.978, 3.978, 3.978], "atoms": 10, "thickness_between_outer_atoms_A": 8.0, "plane_at_the_interface_before_relaxing": "2 Al", "strain_in_the_plane": "+1.5% and −0.0%"}, "shortest_distance_across": "1.87 Å, from the electrode's Al to the film's O"}, "warnings": ["Some of these results are doubtful; see the notes after them."], "with_frozen_ions": {"method": "r²SCAN+rVV10, with electrons and then holes drawn in by a charged sheet over the film. The ions are frozen.", "program": "our DFT code", "no_value": "The gate changed the filling of the film's own levels by more than our limit, which is 2% of the added carriers, with both electrons and holes. That says nothing of a real stack's leakage, since this functional's gaps are too narrow and the levels may belong to the film's cut faces."}, "bulk_crystal": {"method": "The dielectric response of the film's bulk crystal in r²SCAN+rVV10, along the film's normal, at 0 K and in a fixed cell", "program": "our DFT code", "known_error": "Against measurements, the electronic value was 5% too high on average (41 crystals). The static one was a median of 5% off (43), but up to 60% too high where a mode is soft, and over three times too high in rutile.", "why_null": "The crystal has an unstable mode at 0 K, and so no static permittivity.", "pressure_at_this_lattice_GPa": 0.0, "static_permittivity": null, "electronic_permittivity": 5.81}, "structure": {"about": "As relaxed above. The first 30 atoms are the film's.", "cell_in_the_plane_A": [[3.976, 0.0], [0.0, 4.038]], "symbols": "Ba O Ti O O Ba O Ti O O Ba O Ti O O Ba O Ti O O Ba O Ti O O Ba O Ti O O Al Al Al Al Al Al Al Al Al Al", "positions_A": "0.00 0.04 37.88; 1.99 2.05 37.92; 1.99 2.07 36.06; 1.99 4.07 36.01; 3.98 2.06 36.00; 0.00 0.06 33.98; 1.99 2.04 33.94; 1.99 2.14 32.04; 1.99 4.00 31.98; 0.00 2.02 31.97; 0.00 0.06 30.01; 1.99 2.02 29.95; 1.99 2.13 28.06; 1.99 3.99 27.98; 0.00 2.01 27.97; 0.00 0.04 26.02; 1.99 2.01 25.95; 1.99 2.11 24.07; 1.99 3.98 23.98; 0.00 2.00 23.97; 0.00 0.02 22.02; 1.99 2.00 21.94; 1.99 2.07 20.07; 1.99 3.99 19.96; 0.00 1.99 19.95; 3.98 4.03 18.04; 1.99 2.00 17.93; 1.99 2.01 16.07; 1.99 4.02 15.89; 0.00 2.01 15.87; 0.00 2.00 6.00; 0.00 4.03 8.02; 0.00 2.01 10.04; 0.00 4.03 12.10; 0.00 2.01 14.00; 1.99 4.02 6.00; 1.99 2.01 8.02; 1.99 4.03 10.05; 1.99 2.01 12.04; 1.99 4.03 14.02"}, "notes_on_the_results": {"warnings": ["In the film's middle, bonds have changed by 0.05 Å rms and the spacing by +0.6%. So it is no longer quite the named crystal."]}, "run_times": ["structure search with the learned potential PET-MAD and D3 (40 atoms): 133 s on 16 vCPUs (AMD EPYC).", "r²SCAN+rVV10 relaxation of the stack in our DFT code (40 atoms): 95 s on 16 vCPUs (AMD EPYC).", "r²SCAN+rVV10 gating of the stack in our DFT code, with no result, 2 runs: 147 to 161 s each on 16 vCPUs (AMD EPYC, Intel Xeon).", "r²SCAN+rVV10 dielectric response of the bulk crystal in our DFT code (5 atoms): 34 s on 16 vCPUs (AMD EPYC)."]}